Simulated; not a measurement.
{"material": "amorphous Ti₀.₇Ta₀.₃O₂.₁₅ on GaN", "family": "amorphous insulators on GaN and silicon carbide", "design": {"channel": "GaN", "host": "Ti", "guest": "Ta", "share": 0.3, "nitrogen": 0}, "what": "one periodic stack of amorphous Ti₀.₇Ta₀.₃O₂.₁₅ and GaN(0001), with two interfaces", "formula": "Ga120Ta10Ti24H18N120O82", "method": "Quenched from the melt with the learned potential PET-MAD, and partly relaxed in r²SCAN with the channel's inner planes held. The barriers use this stack's line-up, HSE06 edges for the channel, and dielectric-dependent PBE0 edges for the vibrating glass. The channel is two mirrored halves, whose backs are capped with hydrogen and face each other across a gap.", "check_against_measurements": {"summary": "Barriers for holes were compared with 18 photoemission values from three groups, mostly of simple oxides on GaN. A change of insulator within one group's values was 0.63 eV off, against 1.03 eV for predicting no change, but among the metal oxides alone it was hardly better than predicting no change. Barriers for electrons failed the same check (1.6 eV off, no better than no change), and oxynitrides, the interface's own dipole and the other properties are unchecked.", "properties": {"barrier for holes": {"bar": "missed, with an error in a change of 0.63 eV, where 0.5 was allowed and predicting no change gives 1.03", "least_change_taken_as_resolved": "0.65 eV"}}, "failed": {"barrier for electrons": "an error in a change of 1.63 eV, against a bar of 0.50 and 1.60 for predicting no change"}}, "known_limit": "Against 12 measured cases on GaN and SiC, ten of this method's conduction edges were within about 0.8 eV, as often high as low. MgO's was about 3 eV too low, and that of an oxide of Al and Ti 1.5 eV too high. So a change in the barrier for electrons between insulators was no better than predicting none.", "caveats": ["By our own rule, a cell is partly crystallised if its cations' strongest Bragg peak is over half a perfect crystal's. Glassy ones have 0.15 to 0.4 of it, and some lie between.", "The hybrid's gaps of these glasses can miss those of real films by about 2 eV either way. Silica's is 9.9 eV against a measured 8.9 (Afanas'ev and Stesmans, 2000), and MgO's barriers on GaN are 2.3 eV for holes and 0.1 for electrons, against a measured 1.2 and 2.8 (Supardan and colleagues, 2019)."], "against_photoemission": "This very pair wasn't compared. In the check's TiO₂ on GaN, the insulator's conduction edge over the channel's valence edge is 0.53 eV above one group's measured value, and the barrier for holes is 0.34 eV above one group's measured value. This design may miss by another amount.", "quench_ps": 13.8, "partly_crystallised": false, "strongest_bragg_peak_of_the_cations": 0.372, "barriers_ev": {"electrons": 1.311, "holes": 0.412}, "r2scan_gap_at_one_k_point_ev": 2.151, "largest_force_left_ev_angstrom": 0.111, "structure_from_learned_potential": {"lattice_angstrom": [[9.567, 5.524, 0.0], [-9.567, 5.524, 0.0], [0.0, 0.0, 46.415]], "sites_fractional": [["Ga", 0.9965, 0.5031, 0.6059], ["Ga", 0.1611, 0.8326, 0.6047], ["Ga", 0.9962, 0.0012, 0.6043], ["Ga", 0.1635, 0.3322, 0.6051], ["Ga", 0.3271, 0.6653, 0.6038], ["Ga", 0.3274, 0.1669, 0.6047], ["Ga", 0.4977, 0.504, 0.605], ["Ga", 0.6623, 0.8317, 0.6033], ["Ga", 0.4983, 0.0013, 0.597], ["Ga", 0.6624, 0.3387, 0.6038], ["Ga", 0.8323, 0.6683, 0.6041], ["Ga", 0.8311, 0.1693, 0.6042], ["N", 0.1638, 0.6679, 0.5905], ["N", 0.3299, 0.9996, 0.591], ["N", 0.1616, 0.1656, 0.5899], ["N", 0.3298, 0.4993, 0.5909], ["N", 0.4965, 0.8332, 0.5899], ["N", 0.4924, 0.334, 0.5908], ["N", 0.6651, 0.6678, 0.5901], ["N", 0.8287, 0.0001, 0.5904], ["N", 0.664, 0.1712, 0.5906], ["N", 0.8309, 0.5006, 0.59], ["N", 0.997, 0.836, 0.5905], ["N", 0.998, 0.3365, 0.5918], ["Ga", 0.1659, 0.6664, 0.5487], ["Ga", 0.3307, 0.9998, 0.5479], ["Ga", 0.1657, 0.1666, 0.5485], ["Ga", 0.333, 0.4991, 0.5488], ["Ga", 0.4997, 0.8316, 0.5474], ["Ga", 0.4987, 0.3337, 0.5487], ["Ga", 0.6667, 0.6663, 0.5484], ["Ga", 0.8333, 0.9999, 0.5485], ["Ga", 0.6684, 0.1692, 0.5477], ["Ga", 0.8338, 0.5005, 0.5485], ["Ga", 0.9992, 0.8337, 0.5486], ["Ga", 0.0006, 0.3346, 0.5492], ["N", 0.0, 0.5, 0.5347], ["N", 0.1667, 0.8333, 0.5347], ["N", 0.0, 0.0, 0.5347], ["N", 0.1667, 0.3333, 0.5347], ["N", 0.3333, 0.6667, 0.5347], ["N", 0.3333, 0.1667, 0.5347], ["N", 0.5, 0.5, 0.5347], ["N", 0.6667, 0.8333, 0.5347], ["N", 0.5, 0.0, 0.5347], ["N", 0.6667, 0.3333, 0.5347], ["N", 0.8333, 0.6667, 0.5347], ["N", 0.8333, 0.1667, 0.5347], ["Ga", 0.0, 0.5, 0.4926], ["Ga", 0.1667, 0.8333, 0.4926], ["Ga", 0.0, 0.0, 0.4926], ["Ga", 0.1667, 0.3333, 0.4926], ["Ga", 0.3333, 0.6667, 0.4926], ["Ga", 0.3333, 0.1667, 0.4926], ["Ga", 0.5, 0.5, 0.4926], ["Ga", 0.6667, 0.8333, 0.4926], ["Ga", 0.5, 0.0, 0.4926], ["Ga", 0.6667, 0.3333, 0.4926], ["Ga", 0.8333, 0.6667, 0.4926], ["Ga", 0.8333, 0.1667, 0.4926], ["N", 0.1667, 0.6667, 0.4788], ["N", 0.3333, 1.0, 0.4788], ["N", 0.1667, 0.1667, 0.4788], ["N", 0.3333, 0.5, 0.4788], ["N", 0.5, 0.8333, 0.4788], ["N", 0.5, 0.3333, 0.4788], ["N", 0.6667, 0.6667, 0.4788], ["N", 0.8333, 1.0, 0.4788], ["N", 0.6667, 0.1667, 0.4788], ["N", 0.8333, 0.5, 0.4788], ["N", 0.0, 0.8333, 0.4788], ["N", 1.0, 0.3333, 0.4788], ["Ga", 0.1667, 0.6667, 0.4366], ["Ga", 0.3333, 1.0, 0.4366], ["Ga", 0.1667, 0.1667, 0.4366], ["Ga", 0.3333, 0.5, 0.4366], ["Ga", 0.5, 0.8333, 0.4366], ["Ga", 0.5, 0.3333, 0.4366], ["Ga", 0.6667, 0.6667, 0.4366], ["Ga", 0.8333, 1.0, 0.4366], ["Ga", 0.6667, 0.1667, 0.4366], ["Ga", 0.8333, 0.5, 0.4366], ["Ga", 0.0, 0.8333, 0.4366], ["Ga", 1.0, 0.3333, 0.4366], ["N", 0.0, 0.5, 0.4228], ["N", 0.1667, 0.8333, 0.4228], ["N", 0.0, 0.0, 0.4228], ["N", 0.1667, 0.3333, 0.4228], ["N", 0.3333, 0.6667, 0.4228], ["N", 0.3333, 0.1667, 0.4228], ["N", 0.5, 0.5, 0.4228], ["N", 0.6667, 0.8333, 0.4228], ["N", 0.5, 0.0, 0.4228], ["N", 0.6667, 0.3333, 0.4228], ["N", 0.8333, 0.6667, 0.4228], ["N", 0.8333, 0.1667, 0.4228], ["Ga", 0.0, 0.5, 0.3807], ["Ga", 0.1667, 0.8333, 0.3807], ["Ga", 0.0, 0.0, 0.3807], ["Ga", 0.1667, 0.3333, 0.3807], ["Ga", 0.3333, 0.6667, 0.3807], ["Ga", 0.3333, 0.1667, 0.3807], ["Ga", 0.5, 0.5, 0.3807], ["Ga", 0.6667, 0.8333, 0.3807], ["Ga", 0.5, 0.0, 0.3807], ["Ga", 0.6667, 0.3333, 0.3807], ["Ga", 0.8333, 0.6667, 0.3807], ["Ga", 0.8333, 0.1667, 0.3807], ["N", 0.1667, 0.6667, 0.3669], ["N", 0.3333, 1.0, 0.3669], ["N", 0.1667, 0.1667, 0.3669], ["N", 0.3333, 0.5, 0.3669], ["N", 0.5, 0.8333, 0.3669], ["N", 0.5, 0.3333, 0.3669], ["N", 0.6667, 0.6667, 0.3669], ["N", 0.8333, 1.0, 0.3669], ["N", 0.6667, 0.1667, 0.3669], ["N", 0.8333, 0.5, 0.3669], ["N", 0.0, 0.8333, 0.3669], ["N", 1.0, 0.3333, 0.3669], ["H", 0.3333, 1.0, 0.3449], ["H", 0.1667, 0.1667, 0.3449], ["H", 0.3333, 0.5, 0.3449], ["H", 0.5, 0.8333, 0.3449], ["H", 0.6667, 0.6667, 0.3449], ["H", 0.6667, 0.1667, 0.3449], ["H", 0.8333, 0.5, 0.3449], ["H", 0.0, 0.8333, 0.3449], ["H", 1.0, 0.3333, 0.3449], ["Ga", 0.9964, 0.4978, 0.9988], ["Ga", 0.1651, 0.839, 0.9997], ["Ga", 0.9987, 0.0086, 0.9989], ["Ga", 0.1662, 0.3332, 0.999], ["Ga", 0.3324, 0.6677, 0.0068], ["Ga", 0.3333, 0.17, 0.0013], ["Ga", 0.5026, 0.5011, 0.0005], ["Ga", 0.665, 0.8351, 0.0017], ["Ga", 0.4978, 0.0028, 0.0], ["Ga", 0.6674, 0.3352, 0.9992], ["Ga", 0.833, 0.6691, 0.998], ["Ga", 0.8281, 0.1623, 0.0017], ["N", 0.1636, 0.6679, 0.0125], ["N", 0.3318, 0.0016, 0.0142], ["N", 0.1674, 0.1699, 0.0143], ["N", 0.335, 0.5021, 0.0142], ["N", 0.496, 0.8361, 0.0152], ["N", 0.5015, 0.335, 0.0143], ["N", 0.6672, 0.6684, 0.0137], ["N", 0.8309, 0.999, 0.0151], ["N", 0.6615, 0.1663, 0.0147], ["N", 0.8346, 0.5046, 0.0135], ["N", 0.9971, 0.8383, 0.0126], ["N", 0.0001, 0.3325, 0.0134], ["Ga", 0.1643, 0.6666, 0.0562], ["Ga", 0.3335, 0.0003, 0.056], ["Ga", 0.1665, 0.1667, 0.0559], ["Ga", 0.3337, 0.4985, 0.0566], ["Ga", 0.501, 0.8354, 0.0571], ["Ga", 0.5009, 0.3332, 0.056], ["Ga", 0.6675, 0.6667, 0.0557], ["Ga", 0.8339, 0.0002, 0.0564], ["Ga", 0.6658, 0.1669, 0.0561], ["Ga", 0.8332, 0.5007, 0.0554], ["Ga", 0.9987, 0.8341, 0.0551], ["Ga", 0.0004, 0.3333, 0.0555], ["N", 0.0, 0.5, 0.0697], ["N", 0.1667, 0.8333, 0.0697], ["N", 0.0, 0.0, 0.0697], ["N", 0.1667, 0.3333, 0.0697], ["N", 0.3333, 0.6667, 0.0697], ["N", 0.3333, 0.1667, 0.0697], ["N", 0.5, 0.5, 0.0697], ["N", 0.6667, 0.8333, 0.0697], ["N", 0.5, 0.0, 0.0697], ["N", 0.6667, 0.3333, 0.0697], ["N", 0.8333, 0.6667, 0.0697], ["N", 0.8333, 0.1667, 0.0697], ["Ga", 0.0, 0.5, 0.1119], ["Ga", 0.1667, 0.8333, 0.1119], ["Ga", 0.0, 0.0, 0.1119], ["Ga", 0.1667, 0.3333, 0.1119], ["Ga", 0.3333, 0.6667, 0.1119], ["Ga", 0.3333, 0.1667, 0.1119], ["Ga", 0.5, 0.5, 0.1119], ["Ga", 0.6667, 0.8333, 0.1119], ["Ga", 0.5, 0.0, 0.1119], ["Ga", 0.6667, 0.3333, 0.1119], ["Ga", 0.8333, 0.6667, 0.1119], ["Ga", 0.8333, 0.1667, 0.1119], ["N", 0.1667, 0.6667, 0.1257], ["N", 0.3333, 1.0, 0.1257], ["N", 0.1667, 0.1667, 0.1257], ["N", 0.3333, 0.5, 0.1257], ["N", 0.5, 0.8333, 0.1257], ["N", 0.5, 0.3333, 0.1257], ["N", 0.6667, 0.6667, 0.1257], ["N", 0.8333, 1.0, 0.1257], ["N", 0.6667, 0.1667, 0.1257], ["N", 0.8333, 0.5, 0.1257], ["N", 0.0, 0.8333, 0.1257], ["N", 1.0, 0.3333, 0.1257], ["Ga", 0.1667, 0.6667, 0.1679], ["Ga", 0.3333, 1.0, 0.1679], ["Ga", 0.1667, 0.1667, 0.1679], ["Ga", 0.3333, 0.5, 0.1679], ["Ga", 0.5, 0.8333, 0.1679], ["Ga", 0.5, 0.3333, 0.1679], ["Ga", 0.6667, 0.6667, 0.1679], ["Ga", 0.8333, 1.0, 0.1679], ["Ga", 0.6667, 0.1667, 0.1679], ["Ga", 0.8333, 0.5, 0.1679], ["Ga", 0.0, 0.8333, 0.1679], ["Ga", 1.0, 0.3333, 0.1679], ["N", 0.0, 0.5, 0.1817], ["N", 0.1667, 0.8333, 0.1817], ["N", 0.0, 0.0, 0.1817], ["N", 0.1667, 0.3333, 0.1817], ["N", 0.3333, 0.6667, 0.1817], ["N", 0.3333, 0.1667, 0.1817], ["N", 0.5, 0.5, 0.1817], ["N", 0.6667, 0.8333, 0.1817], ["N", 0.5, 0.0, 0.1817], ["N", 0.6667, 0.3333, 0.1817], ["N", 0.8333, 0.6667, 0.1817], ["N", 0.8333, 0.1667, 0.1817], ["Ga", 0.0, 0.5, 0.2238], ["Ga", 0.1667, 0.8333, 0.2238], ["Ga", 0.0, 0.0, 0.2238], ["Ga", 0.1667, 0.3333, 0.2238], ["Ga", 0.3333, 0.6667, 0.2238], ["Ga", 0.3333, 0.1667, 0.2238], ["Ga", 0.5, 0.5, 0.2238], ["Ga", 0.6667, 0.8333, 0.2238], ["Ga", 0.5, 0.0, 0.2238], ["Ga", 0.6667, 0.3333, 0.2238], ["Ga", 0.8333, 0.6667, 0.2238], ["Ga", 0.8333, 0.1667, 0.2238], ["N", 0.1667, 0.6667, 0.2376], ["N", 0.3333, 1.0, 0.2376], ["N", 0.1667, 0.1667, 0.2376], ["N", 0.3333, 0.5, 0.2376], ["N", 0.5, 0.8333, 0.2376], ["N", 0.5, 0.3333, 0.2376], ["N", 0.6667, 0.6667, 0.2376], ["N", 0.8333, 1.0, 0.2376], ["N", 0.6667, 0.1667, 0.2376], ["N", 0.8333, 0.5, 0.2376], ["N", 0.0, 0.8333, 0.2376], ["N", 1.0, 0.3333, 0.2376], ["H", 0.3333, 1.0, 0.2596], ["H", 0.1667, 0.1667, 0.2596], ["H", 0.3333, 0.5, 0.2596], ["H", 0.5, 0.8333, 0.2596], ["H", 0.6667, 0.6667, 0.2596], ["H", 0.6667, 0.1667, 0.2596], ["H", 0.8333, 0.5, 0.2596], ["H", 0.0, 0.8333, 0.2596], ["H", 1.0, 0.3333, 0.2596], ["Ti", 0.8568, 0.6271, 0.8715], ["Ti", 0.1356, 0.7655, 0.7633], ["O", 0.3786, 0.1729, 0.7385], ["Ti", 0.4153, 0.1741, 0.7012], ["O", 0.8032, 0.1422, 0.643], ["O", 0.6555, 0.4733, 0.9071], ["O", 0.6675, 0.0193, 0.7458], ["O", 0.7859, 0.1531, 0.9636], ["O", 0.0598, 0.0973, 0.7033], ["O", 0.1206, 0.0775, 0.8628], ["O", 0.6352, 0.7032, 0.6977], ["O", 0.2754, 0.7146, 0.8711], ["O", 0.0968, 0.888, 0.745], ["O", 0.1519, 0.6959, 0.6954], ["O", 0.1448, 0.3024, 0.8194], ["O", 0.1669, 0.305, 0.644], ["Ta", 0.6061, 0.3047, 0.8804], ["O", 0.9813, 0.0167, 0.6448], ["O", 0.0153, 0.5843, 0.7558], ["O", 0.3747, 0.7893, 0.8132], ["Ta", 0.1985, 0.7589, 0.8397], ["O", 0.9666, 0.8066, 0.6918], ["O", 0.3118, 0.7878, 0.7499], ["O", 0.9718, 0.2609, 0.9229], ["Ti", 0.0296, 0.8022, 0.9301], ["O", 0.6485, 0.0832, 0.8019], ["O", 0.6537, 0.8375, 0.6436], ["O", 0.2843, 0.9531, 0.851], ["O", 0.7651, 0.9904, 0.6951], ["O", 0.9661, 0.9107, 0.9219], ["Ti", 0.3631, 0.6257, 0.8909], ["O", 0.5125, 0.6989, 0.7452], ["Ti", 0.1843, 0.2757, 0.7236], ["O", 0.2872, 0.1309, 0.6431], ["Ta", 0.0089, 0.6777, 0.6684], ["O", 0.6304, 0.8434, 0.9644], ["O", 0.9039, 0.2624, 0.8601], ["O", 0.3678, 0.4047, 0.7451], ["O", 0.6972, 0.3393, 0.9607], ["O", 0.4684, 0.8138, 0.6942], ["Ta", 0.0815, 0.386, 0.8465], ["O", 0.7913, 0.7466, 0.8653], ["O", 0.8575, 0.0244, 0.8937], ["O", 0.202, 0.1949, 0.9144], ["O", 0.6711, 0.741, 0.917], ["O", 0.7411, 0.4488, 0.8568], ["O", 0.6238, 0.9877, 0.9074], ["Ta", 0.2685, 0.08, 0.8763], ["O", 0.559, 0.4317, 0.695], ["Ti", 0.7278, 0.1774, 0.7681], ["O", 0.9977, 0.0799, 0.9631], ["O", 0.2119, 0.5097, 0.7716], ["O", 0.2227, 0.3711, 0.9615], ["O", 0.6916, 0.963, 0.8524], ["Ti", 0.3464, 0.0401, 0.9393], ["O", 0.1313, 0.2142, 0.7606], ["O", 0.8311, 0.3408, 0.7343], ["Ti", 0.8084, 0.9991, 0.6588], ["Ti", 0.7193, 0.401, 0.7187], ["Ti", 0.4891, 0.3106, 0.7638], ["O", 0.2069, 0.4522, 0.8757], ["O", 0.8316, 0.6584, 0.6439], ["Ti", 0.5748, 0.9231, 0.8206], ["O", 0.5967, 0.8187, 0.7945], ["O", 0.0158, 0.7098, 0.8515], ["O", 0.9962, 0.5327, 0.6444], ["O", 0.6003, 0.2317, 0.703], ["O", 0.8238, 0.5234, 0.6899], ["O", 0.4521, 0.1566, 0.9114], ["O", 0.2085, 0.94, 0.9098], ["O", 0.0947, 0.3702, 0.7211], ["O", 0.6318, 0.4784, 0.7449], ["Ti", 0.3212, 0.8236, 0.7091], ["O", 0.2977, 0.2525, 0.6923], ["Ti", 0.9873, 0.9187, 0.7206], ["O", 0.4292, 0.2596, 0.8649], ["O", 0.3862, 0.7246, 0.9252], ["Ti", 0.014, 0.4186, 0.752], ["Ta", 0.2577, 0.3591, 0.7864], ["O", 0.9454, 0.6522, 0.9064], ["Ti", 0.6749, 0.8785, 0.7269], ["O", 0.5329, 0.5489, 0.6445], ["Ta", 0.4793, 0.6724, 0.6695], ["Ti", 0.5205, 0.5455, 0.7214], ["Ti", 0.1655, 0.1641, 0.6624], ["Ta", 0.408, 0.6878, 0.7802], ["O", 0.4157, 0.5456, 0.7994], ["O", 0.5182, 0.4867, 0.961], ["O", 0.3408, 0.1764, 0.9613], ["Ti", 0.6714, 0.5063, 0.6627], ["O", 0.3517, 0.6675, 0.6424], ["O", 0.5204, 0.7129, 0.8709], ["O", 0.8309, 0.6755, 0.9578], ["O", 0.1491, 0.793, 0.8002], ["O", 0.1028, 0.545, 0.8298], ["O", 0.6147, 0.2566, 0.7692], ["Ta", 0.8381, 0.3132, 0.9421], ["Ti", 0.3372, 0.3541, 0.9377], ["O", 0.1301, 0.8175, 0.6433], ["O", 0.1657, 0.8639, 0.9607], ["Ti", 0.5378, 0.88, 0.9376], ["O", 0.9857, 0.4741, 0.9597], ["O", 0.3365, 0.9855, 0.6971], ["Ti", 0.7444, 0.1201, 0.8786], ["O", 0.381, 0.2902, 0.7949], ["O", 0.9159, 0.2842, 0.7788], ["O", 0.641, 0.3607, 0.6422], ["O", 0.7489, 0.28, 0.9049], ["O", 0.4623, 0.9804, 0.9594], ["Ta", 0.0064, 0.1108, 0.9229], ["O", 0.3986, 0.4878, 0.9122], ["Ti", 0.7099, 0.8334, 0.8816], ["O", 0.6114, 0.1525, 0.8617], ["O", 0.3767, 0.5273, 0.6951], ["O", 0.8239, 0.8741, 0.7399], ["Ti", 0.6637, 0.5921, 0.9344]]}, "structure_after_r2scan": {"lattice_angstrom": [[9.567, 5.524, 0.0], [-9.567, 5.524, 0.0], [0.0, 0.0, 46.415]], "sites_fractional": [["Ga", 0.9999, 0.5019, 0.6063], ["Ga", 0.1637, 0.8315, 0.605], ["Ga", 0.0002, 0.0011, 0.6047], ["Ga", 0.1674, 0.3312, 0.6059], ["Ga", 0.3309, 0.6643, 0.6045], ["Ga", 0.3302, 0.1657, 0.6044], ["Ga", 0.502, 0.5035, 0.6058], ["Ga", 0.6662, 0.8315, 0.6035], ["Ga", 0.5005, 0.0004, 0.5977], ["Ga", 0.6656, 0.3373, 0.6043], ["Ga", 0.835, 0.6669, 0.6051], ["Ga", 0.8336, 0.168, 0.6046], ["N", 0.1674, 0.667, 0.5908], ["N", 0.3321, 0.9984, 0.5908], ["N", 0.1647, 0.1653, 0.5899], ["N", 0.3335, 0.4984, 0.5913], ["N", 0.4997, 0.8328, 0.5902], ["N", 0.4963, 0.3338, 0.5911], ["N", 0.6685, 0.6671, 0.5904], ["N", 0.8324, 0.9999, 0.5904], ["N", 0.6666, 0.17, 0.5908], ["N", 0.8339, 0.4998, 0.5904], ["N", 0.9993, 0.8349, 0.5908], ["N", 0.0014, 0.3352, 0.5921], ["Ga", 0.1664, 0.6663, 0.549], ["Ga", 0.3311, 0.9996, 0.5481], ["Ga", 0.1659, 0.1667, 0.5486], ["Ga", 0.3333, 0.4989, 0.5492], ["Ga", 0.4999, 0.8315, 0.5478], ["Ga", 0.4992, 0.3339, 0.549], ["Ga", 0.6673, 0.6662, 0.5487], ["Ga", 0.8338, 1.0, 0.5487], ["Ga", 0.6686, 0.1691, 0.548], ["Ga", 0.8342, 0.5006, 0.5489], ["Ga", 0.9992, 0.8335, 0.5489], ["Ga", 0.0012, 0.3346, 0.5495], ["N", 0.0, 0.5, 0.5347], ["N", 0.1667, 0.8333, 0.5347], ["N", 0.0, 0.0, 0.5347], ["N", 0.1667, 0.3333, 0.5347], ["N", 0.3333, 0.6667, 0.5347], ["N", 0.3333, 0.1667, 0.5347], ["N", 0.5, 0.5, 0.5347], ["N", 0.6667, 0.8333, 0.5347], ["N", 0.5, 0.0, 0.5347], ["N", 0.6667, 0.3333, 0.5347], ["N", 0.8333, 0.6667, 0.5347], ["N", 0.8333, 0.1667, 0.5347], ["Ga", 0.0, 0.5, 0.4926], ["Ga", 0.1667, 0.8333, 0.4926], ["Ga", 0.0, 0.0, 0.4926], ["Ga", 0.1667, 0.3333, 0.4926], ["Ga", 0.3333, 0.6667, 0.4926], ["Ga", 0.3333, 0.1667, 0.4926], ["Ga", 0.5, 0.5, 0.4926], ["Ga", 0.6667, 0.8333, 0.4926], ["Ga", 0.5, 0.0, 0.4926], ["Ga", 0.6667, 0.3333, 0.4926], ["Ga", 0.8333, 0.6667, 0.4926], ["Ga", 0.8333, 0.1667, 0.4926], ["N", 0.1667, 0.6667, 0.4788], ["N", 0.3333, 1.0, 0.4788], ["N", 0.1667, 0.1667, 0.4788], ["N", 0.3333, 0.5, 0.4788], ["N", 0.5, 0.8333, 0.4788], ["N", 0.5, 0.3333, 0.4788], ["N", 0.6667, 0.6667, 0.4788], ["N", 0.8333, 1.0, 0.4788], ["N", 0.6667, 0.1667, 0.4788], ["N", 0.8333, 0.5, 0.4788], ["N", 0.0, 0.8333, 0.4788], ["N", 1.0, 0.3333, 0.4788], ["Ga", 0.1667, 0.6667, 0.4366], ["Ga", 0.3333, 1.0, 0.4366], ["Ga", 0.1667, 0.1667, 0.4366], ["Ga", 0.3333, 0.5, 0.4366], ["Ga", 0.5, 0.8333, 0.4366], ["Ga", 0.5, 0.3333, 0.4366], ["Ga", 0.6667, 0.6667, 0.4366], ["Ga", 0.8333, 1.0, 0.4366], ["Ga", 0.6667, 0.1667, 0.4366], ["Ga", 0.8333, 0.5, 0.4366], ["Ga", 0.0, 0.8333, 0.4366], ["Ga", 1.0, 0.3333, 0.4366], ["N", 0.0, 0.5, 0.4228], ["N", 0.1667, 0.8333, 0.4228], ["N", 0.0, 0.0, 0.4228], ["N", 0.1667, 0.3333, 0.4228], ["N", 0.3333, 0.6667, 0.4228], ["N", 0.3333, 0.1667, 0.4228], ["N", 0.5, 0.5, 0.4228], ["N", 0.6667, 0.8333, 0.4228], ["N", 0.5, 0.0, 0.4228], ["N", 0.6667, 0.3333, 0.4228], ["N", 0.8333, 0.6667, 0.4228], ["N", 0.8333, 0.1667, 0.4228], ["Ga", 0.0, 0.5, 0.3807], ["Ga", 0.1667, 0.8333, 0.3807], ["Ga", 0.0, 0.0, 0.3807], ["Ga", 0.1667, 0.3333, 0.3807], ["Ga", 0.3333, 0.6667, 0.3807], ["Ga", 0.3333, 0.1667, 0.3807], ["Ga", 0.5, 0.5, 0.3807], ["Ga", 0.6667, 0.8333, 0.3807], ["Ga", 0.5, 0.0, 0.3807], ["Ga", 0.6667, 0.3333, 0.3807], ["Ga", 0.8333, 0.6667, 0.3807], ["Ga", 0.8333, 0.1667, 0.3807], ["N", 0.1667, 0.6667, 0.3669], ["N", 0.3333, 1.0, 0.3669], ["N", 0.1667, 0.1667, 0.3669], ["N", 0.3333, 0.5, 0.3669], ["N", 0.5, 0.8333, 0.3669], ["N", 0.5, 0.3333, 0.3669], ["N", 0.6667, 0.6667, 0.3669], ["N", 0.8333, 1.0, 0.3669], ["N", 0.6667, 0.1667, 0.3669], ["N", 0.8333, 0.5, 0.3669], ["N", 0.0, 0.8333, 0.3669], ["N", 1.0, 0.3333, 0.3669], ["H", 0.3333, 1.0, 0.3449], ["H", 0.1667, 0.1667, 0.3449], ["H", 0.3333, 0.5, 0.3449], ["H", 0.5, 0.8333, 0.3449], ["H", 0.6667, 0.6667, 0.3449], ["H", 0.6667, 0.1667, 0.3449], ["H", 0.8333, 0.5, 0.3449], ["H", 0.0, 0.8333, 0.3449], ["H", 1.0, 0.3333, 0.3449], ["Ga", 0.9978, 0.4938, 0.9976], ["Ga", 0.1634, 0.8357, 0.0004], ["Ga", 0.0006, 0.0072, 0.9971], ["Ga", 0.171, 0.3316, 0.999], ["Ga", 0.3341, 0.6667, 0.0062], ["Ga", 0.3356, 0.1678, 0.0014], ["Ga", 0.5052, 0.5002, 0.9992], ["Ga", 0.666, 0.8326, 1.0], ["Ga", 0.4962, 0.9997, 0.0005], ["Ga", 0.6702, 0.3342, 0.9978], ["Ga", 0.8361, 0.6675, 0.9995], ["Ga", 0.8295, 0.1613, 0.0017], ["N", 0.1638, 0.6647, 0.0123], ["N", 0.3312, 0.9981, 0.0147], ["N", 0.1681, 0.166, 0.014], ["N", 0.3383, 0.502, 0.0139], ["N", 0.499, 0.8351, 0.0147], ["N", 0.5045, 0.3343, 0.0138], ["N", 0.6688, 0.6674, 0.0134], ["N", 0.8322, 0.997, 0.014], ["N", 0.6623, 0.1651, 0.0141], ["N", 0.8371, 0.5007, 0.0134], ["N", 0.9983, 0.8384, 0.0132], ["N", 0.0028, 0.3305, 0.013], ["Ga", 0.1642, 0.666, 0.0559], ["Ga", 0.3333, 0.0, 0.0562], ["Ga", 0.1661, 0.1658, 0.0556], ["Ga", 0.3342, 0.4985, 0.0563], ["Ga", 0.5015, 0.8353, 0.0567], ["Ga", 0.5015, 0.3335, 0.0555], ["Ga", 0.6672, 0.6666, 0.0554], ["Ga", 0.834, 0.9995, 0.0557], ["Ga", 0.6657, 0.1672, 0.0558], ["Ga", 0.8335, 0.4998, 0.0552], ["Ga", 0.9989, 0.8347, 0.0552], ["Ga", 0.0008, 0.3333, 0.0553], ["N", 0.0, 0.5, 0.0697], ["N", 0.1667, 0.8333, 0.0697], ["N", 0.0, 0.0, 0.0697], ["N", 0.1667, 0.3333, 0.0697], ["N", 0.3333, 0.6667, 0.0697], ["N", 0.3333, 0.1667, 0.0697], ["N", 0.5, 0.5, 0.0697], ["N", 0.6667, 0.8333, 0.0697], ["N", 0.5, 0.0, 0.0697], ["N", 0.6667, 0.3333, 0.0697], ["N", 0.8333, 0.6667, 0.0697], ["N", 0.8333, 0.1667, 0.0697], ["Ga", 0.0, 0.5, 0.1119], ["Ga", 0.1667, 0.8333, 0.1119], ["Ga", 0.0, 0.0, 0.1119], ["Ga", 0.1667, 0.3333, 0.1119], ["Ga", 0.3333, 0.6667, 0.1119], ["Ga", 0.3333, 0.1667, 0.1119], ["Ga", 0.5, 0.5, 0.1119], ["Ga", 0.6667, 0.8333, 0.1119], ["Ga", 0.5, 0.0, 0.1119], ["Ga", 0.6667, 0.3333, 0.1119], ["Ga", 0.8333, 0.6667, 0.1119], ["Ga", 0.8333, 0.1667, 0.1119], ["N", 0.1667, 0.6667, 0.1257], ["N", 0.3333, 1.0, 0.1257], ["N", 0.1667, 0.1667, 0.1257], ["N", 0.3333, 0.5, 0.1257], ["N", 0.5, 0.8333, 0.1257], ["N", 0.5, 0.3333, 0.1257], ["N", 0.6667, 0.6667, 0.1257], ["N", 0.8333, 1.0, 0.1257], ["N", 0.6667, 0.1667, 0.1257], ["N", 0.8333, 0.5, 0.1257], ["N", 0.0, 0.8333, 0.1257], ["N", 1.0, 0.3333, 0.1257], ["Ga", 0.1667, 0.6667, 0.1679], ["Ga", 0.3333, 1.0, 0.1679], ["Ga", 0.1667, 0.1667, 0.1679], ["Ga", 0.3333, 0.5, 0.1679], ["Ga", 0.5, 0.8333, 0.1679], ["Ga", 0.5, 0.3333, 0.1679], ["Ga", 0.6667, 0.6667, 0.1679], ["Ga", 0.8333, 1.0, 0.1679], ["Ga", 0.6667, 0.1667, 0.1679], ["Ga", 0.8333, 0.5, 0.1679], ["Ga", 0.0, 0.8333, 0.1679], ["Ga", 1.0, 0.3333, 0.1679], ["N", 0.0, 0.5, 0.1817], ["N", 0.1667, 0.8333, 0.1817], ["N", 0.0, 0.0, 0.1817], ["N", 0.1667, 0.3333, 0.1817], ["N", 0.3333, 0.6667, 0.1817], ["N", 0.3333, 0.1667, 0.1817], ["N", 0.5, 0.5, 0.1817], ["N", 0.6667, 0.8333, 0.1817], ["N", 0.5, 0.0, 0.1817], ["N", 0.6667, 0.3333, 0.1817], ["N", 0.8333, 0.6667, 0.1817], ["N", 0.8333, 0.1667, 0.1817], ["Ga", 0.0, 0.5, 0.2238], ["Ga", 0.1667, 0.8333, 0.2238], ["Ga", 0.0, 0.0, 0.2238], ["Ga", 0.1667, 0.3333, 0.2238], ["Ga", 0.3333, 0.6667, 0.2238], ["Ga", 0.3333, 0.1667, 0.2238], ["Ga", 0.5, 0.5, 0.2238], ["Ga", 0.6667, 0.8333, 0.2238], ["Ga", 0.5, 0.0, 0.2238], ["Ga", 0.6667, 0.3333, 0.2238], ["Ga", 0.8333, 0.6667, 0.2238], ["Ga", 0.8333, 0.1667, 0.2238], ["N", 0.1667, 0.6667, 0.2376], ["N", 0.3333, 1.0, 0.2376], ["N", 0.1667, 0.1667, 0.2376], ["N", 0.3333, 0.5, 0.2376], ["N", 0.5, 0.8333, 0.2376], ["N", 0.5, 0.3333, 0.2376], ["N", 0.6667, 0.6667, 0.2376], ["N", 0.8333, 1.0, 0.2376], ["N", 0.6667, 0.1667, 0.2376], ["N", 0.8333, 0.5, 0.2376], ["N", 0.0, 0.8333, 0.2376], ["N", 1.0, 0.3333, 0.2376], ["H", 0.3333, 1.0, 0.2596], ["H", 0.1667, 0.1667, 0.2596], ["H", 0.3333, 0.5, 0.2596], ["H", 0.5, 0.8333, 0.2596], ["H", 0.6667, 0.6667, 0.2596], ["H", 0.6667, 0.1667, 0.2596], ["H", 0.8333, 0.5, 0.2596], ["H", 0.0, 0.8333, 0.2596], ["H", 1.0, 0.3333, 0.2596], ["Ti", 0.8383, 0.6069, 0.8694], ["Ti", 0.1472, 0.7581, 0.7625], ["O", 0.4075, 0.1816, 0.7393], ["Ti", 0.4414, 0.1844, 0.7016], ["O", 0.8076, 0.1397, 0.6432], ["O", 0.5831, 0.3916, 0.9117], ["O", 0.6923, 0.0226, 0.7471], ["O", 0.7908, 0.148, 0.9632], ["O", 0.0757, 0.0927, 0.7054], ["O", 0.0866, 0.0576, 0.8768], ["O", 0.6515, 0.702, 0.6973], ["O", 0.2752, 0.7065, 0.8697], ["O", 0.1153, 0.8846, 0.7442], ["O", 0.1691, 0.7025, 0.6951], ["O", 0.1775, 0.3105, 0.8217], ["O", 0.1773, 0.3038, 0.6447], ["Ta", 0.5811, 0.2657, 0.8811], ["O", 0.9899, 0.0181, 0.6451], ["O", 0.03, 0.5768, 0.7532], ["O", 0.3788, 0.7922, 0.8134], ["Ta", 0.1902, 0.7401, 0.8389], ["O", 0.9763, 0.8038, 0.6917], ["O", 0.3277, 0.7895, 0.7499], ["O", 0.969, 0.2342, 0.9199], ["Ti", 0.0074, 0.771, 0.9313], ["O", 0.658, 0.0978, 0.8019], ["O", 0.6647, 0.8364, 0.6437], ["O", 0.2456, 0.9301, 0.8512], ["O", 0.7852, 0.9896, 0.6958], ["O", 0.9517, 0.8819, 0.9218], ["Ti", 0.3463, 0.6083, 0.8928], ["O", 0.5315, 0.7032, 0.7456], ["Ti", 0.2059, 0.2678, 0.726], ["O", 0.2924, 0.1284, 0.6427], ["Ta", 0.0189, 0.6742, 0.669], ["O", 0.6244, 0.826, 0.9623], ["O", 0.8965, 0.2338, 0.8575], ["O", 0.3938, 0.4084, 0.7464], ["O", 0.7144, 0.3449, 0.9593], ["O", 0.4841, 0.8149, 0.6944], ["Ta", 0.075, 0.3692, 0.8453], ["O", 0.7812, 0.7304, 0.8607], ["O", 0.8367, 0.9916, 0.8944], ["O", 0.2205, 0.1727, 0.9184], ["O", 0.6765, 0.6881, 0.9148], ["O", 0.7124, 0.4245, 0.8598], ["O", 0.6095, 0.9624, 0.9075], ["Ta", 0.2484, 0.0515, 0.8801], ["O", 0.5632, 0.4231, 0.6951], ["Ti", 0.7532, 0.1822, 0.7689], ["O", 0.0022, 0.0629, 0.9596], ["O", 0.2333, 0.5107, 0.7725], ["O", 0.2417, 0.3547, 0.9629], ["O", 0.6803, 0.9387, 0.8524], ["Ti", 0.3257, 0.0117, 0.9407], ["O", 0.1609, 0.2184, 0.7638], ["O", 0.8673, 0.3287, 0.7317], ["Ti", 0.8171, 0.9982, 0.6589], ["Ti", 0.751, 0.3917, 0.7218], ["Ti", 0.5195, 0.3272, 0.7632], ["O", 0.1789, 0.44, 0.8772], ["O", 0.8382, 0.6527, 0.6446], ["Ti", 0.5756, 0.9367, 0.8218], ["O", 0.6062, 0.8385, 0.7948], ["O", 0.0059, 0.6772, 0.854], ["O", 0.0057, 0.5292, 0.6449], ["O", 0.6272, 0.236, 0.7036], ["O", 0.8372, 0.5203, 0.691], ["O", 0.4251, 0.1006, 0.9084], ["O", 0.1859, 0.8998, 0.9103], ["O", 0.1238, 0.3672, 0.7223], ["O", 0.6579, 0.4919, 0.7439], ["Ti", 0.3394, 0.8292, 0.7089], ["O", 0.312, 0.249, 0.6929], ["Ti", 0.9992, 0.9134, 0.721], ["O", 0.4053, 0.2216, 0.8646], ["O", 0.3673, 0.707, 0.9266], ["Ti", 0.0419, 0.4168, 0.7528], ["Ta", 0.2891, 0.3691, 0.7885], ["O", 0.8769, 0.6081, 0.9086], ["Ti", 0.6922, 0.8796, 0.7277], ["O", 0.5434, 0.5455, 0.645], ["Ta", 0.492, 0.6695, 0.6695], ["Ti", 0.5419, 0.5491, 0.7215], ["Ti", 0.1771, 0.1635, 0.6633], ["Ta", 0.4276, 0.6979, 0.7805], ["O", 0.4414, 0.5598, 0.8], ["O", 0.5347, 0.4859, 0.9605], ["O", 0.3585, 0.1634, 0.9621], ["Ti", 0.6822, 0.4981, 0.6643], ["O", 0.3634, 0.6657, 0.6428], ["O", 0.5089, 0.6893, 0.8744], ["O", 0.8487, 0.6646, 0.9599], ["O", 0.1403, 0.7739, 0.7995], ["O", 0.0994, 0.5304, 0.8285], ["O", 0.662, 0.2847, 0.7633], ["Ta", 0.8466, 0.3018, 0.9404], ["Ti", 0.3563, 0.3473, 0.9372], ["O", 0.1357, 0.8151, 0.6435], ["O", 0.1558, 0.8537, 0.9613], ["Ti", 0.5224, 0.8644, 0.9381], ["O", 0.9959, 0.4624, 0.9583], ["O", 0.3631, 0.9952, 0.6968], ["Ti", 0.7424, 0.0987, 0.8795], ["O", 0.4219, 0.3089, 0.7957], ["O", 0.9383, 0.2888, 0.7807], ["O", 0.648, 0.3525, 0.6431], ["O", 0.7407, 0.2545, 0.9044], ["O", 0.4514, 0.9645, 0.9605], ["Ta", 0.0133, 0.0887, 0.9185], ["O", 0.3702, 0.4675, 0.9117], ["Ti", 0.698, 0.803, 0.882], ["O", 0.6009, 0.1205, 0.8613], ["O", 0.3933, 0.5289, 0.6957], ["O", 0.8375, 0.8686, 0.741], ["Ti", 0.6861, 0.5541, 0.9334]]}, "definitions": "The barrier for holes is the channel's valence edge less the insulator's, and that for electrons is the insulator's conduction edge less the channel's. By our own rule, the glass's valence edge passes over one filled level for every 20 anions, which in oxides usually puts it 0.2 to 0.7 eV under the highest, and with nitrogen can put it further. Its conduction edge passes over up to as many empty levels that are spread over fewer than ten atoms.", "run_times": ["r²SCAN and HSE06 on the channel's crystal (4 atoms): 11 s on 16 vCPUs (Intel Xeon).", "melt, quench and vibrations of the glass with PET-MAD, 6 runs (104 atoms): 1,724 to 2,009 s each on 4 vCPUs (AMD EPYC).", "r²SCAN relaxation of the glass in the DFT code, 6 runs (104 atoms): 278 to 1,046 s each on 16 vCPUs (AMD EPYC, Intel Xeon).", "levels of the glass in the DFT code, once with HSE06 and twice with dielectric-dependent PBE0, 6 runs (104 atoms): 408 to 972 s each on 16 vCPUs (AMD EPYC, Intel Xeon).", "melt and quench of the insulator on the channel with PET-MAD, 10 runs (284 atoms): 554 to 1,378 s each on 16 vCPUs (AMD EPYC, Intel Xeon).", "r²SCAN relaxation of the stack in the DFT code, 10 runs (374 atoms): 378 to 1,864 s each on 16 vCPUs (Intel Xeon)."]}